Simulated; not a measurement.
{"formula": "LaMgGe", "space_group": "P4/nmm", "property": "orbital make-up of the electronic states", "method": {"name": "r²SCAN, with Löwdin's projections of the states", "program": "our DFT code", "known_error": "In our tests on 61 crystals, our DFT code and VASP agreed within 0.05 eV on a centre and 1 point on a share nine times in ten, but another choice of orbitals often changes a share by 10 to 60% of itself, and typically moves a centre by 0.1 eV, or by 0.3 for an early metal's d and 0.7 for a metal's p."}, "notes": ["Our DFT code projects the states on free atoms' orbitals, made orthogonal by Löwdin's method, and our own script averages over energy, so counts and shares are approximate.", "A shell's centre is the mean energy of the middle 80% of its filled states, over all its element's atoms, and its marks are the means around their 10% and 90% points. Its count includes its share of the bonds, so a formally empty shell has one too.", "Energies are from the Fermi level, and states are counted down to −12 eV, or −17 for La 5d, Ge 4s and Ge 4p. A shell may have gaps between its marks, so its centre is a mean and needn't be a level. Weight in a distant band can pull a mark far out, and the centre too.", "Densities of states are of both spins, and are converged to about 5%, except beside narrow peaks and in dips. Those at the Fermi level are averaged over about 0.1 eV, so beside a steep edge they take in its tail.", "The rest of the states lies in shells that aren't named, such as most elements' outer s, or in no orbital, as between the atoms. Most metals' empty p shells aren't projected on, so their neighbours' counts and shares take in part of that weight.", "The d shell of La is wide enough to take in part of the neighbours' states, so its weight in the filled states and at the Fermi level can be too high.", "The f shell of La is empty in the free atom, so its count is mixed in from other states, and its weight in the filled states and at the Fermi level depends much on the projection.", "The remaining notes are on the crystal's structure and ground state.", "r²SCAN can give a metal moments that are too large, or that the real one lacks, and can choose the wrong order."], "structure": {"origin_choice": 2, "cell": {"a": 4.369, "c": 7.806}, "sites": [["La", "2c", 0.25, 0.25, 0.3535], ["Mg", "2a", 0.75, 0.25, 0], ["Ge", "2c", 0.25, 0.25, 0.7749]], "relaxed_in": "r²SCAN", "starting_structure": "a calculated one from the Alexandria database"}, "values": {"filled_shells": {"La 5d": {"electrons_per_atom": 2.3, "centre_eV": -2.11, "lower_mark_eV": -6.3, "upper_mark_eV": -0.6}, "La 4f": {"electrons_per_atom": 0.1, "centre_eV": -1.71, "lower_mark_eV": -4.3, "upper_mark_eV": -0.5}, "Ge 4s": {"electrons_per_atom": 1.5, "centre_eV": -8.81, "lower_mark_eV": -9.4, "upper_mark_eV": -6.6}, "Ge 4p": {"electrons_per_atom": 3.6, "centre_eV": -2.56, "lower_mark_eV": -4.2, "upper_mark_eV": -1.4}}, "states_at_the_fermi_level_per_eV_per_atom": 0.3, "mean_states_per_eV_per_atom_in_ranges_from_the_fermi_level": {"−1.5 to 0 eV": 0.31, "−0.3 to 0 eV": 0.17, "0 to 0.3 eV": 0.67, "0 to 1.5 eV": 1.02}, "shares_at_the_fermi_level_percent": {"La 5d": 69, "La 4f": 6, "Ge 4p": 5, "Ge 4s": 2, "the rest": 19}, "states_at_the_fermi_level_per_eV_per_atom_of_its_element": {"La 5d": 0.61, "La 4f": 0.05, "Ge 4s": 0.021, "Ge 4p": 0.043}}, "ground_state": {"method": "r²SCAN", "program": "our DFT code", "energy_above_hull_meV_per_atom": 1, "magnetic_order": "ferromagnetic"}, "notes_on_the_results": {"notes": ["Within 1.5 eV of the Fermi level the density of states, per eV and atom and averaged over about 0.1 eV, is highest (2.16) at the upper end of that range. Within 1.5 eV of the Fermi level it is lowest (0.14) at −0.30 eV."]}, "run_times": {"this_property": ["Our DFT code, r²SCAN single point with density of states (6 atoms, 320 k-points, 2,025-point k-mesh for the density of states, spin-polarised): 26 s on 16 vCPUs (AMD EPYC)."]}}